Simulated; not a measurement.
{"formula": "TlHP2O7", "space_group": "P2_1/c", "property": "spin–orbit splittings at the band edges", "method": {"name": "r²SCAN with spin–orbit coupling", "program": "dft", "known_error": "In our tests on 11 semiconductors with no atom heavier than tellurium, r²SCAN's split-off energies were typically 5% under the measured ones (in Carrier and Wei, arXiv:cond-mat/0403409), while its gaps are usually too narrow, and its spin splittings have had only one test against measurement (Sakano et al., arXiv:1205.3005)."}, "notes": ["The bands, and so the gap, were made self-consistent with spin–orbit coupling, with no atom moved.", "The crystal has an inversion, which with time reversal keeps every level twofold, so no band's spins are split.", "Coordinates of k are in the reciprocal axes of the conventional cell.", "The remaining notes are on the crystal's structure and ground state.", "The gap in r²SCAN is typically 20 to 30% too narrow, by our tests."], "structure": {"cell": {"a": 7.278, "b": 9.026, "c": 9.928, "beta": 119.35}, "sites": [["Tl", "4e", 0.0246, 0.2074, -0.0011], ["H", "4e", 0.444, 0.5558, 0.7892], ["P", "4e", 0.0606, 0.0067, 0.7358], ["P", "4e", 0.442, 0.6415, 0.2675], ["O", "4e", -0.0031, 0.5067, 0.3631], ["O", "4e", 0.0606, 0.1709, 0.7036], ["O", "4e", 0.0708, 0.0855, 0.4049], ["O", "4e", 0.2992, 0.5528, 0.3208], ["O", "4e", 0.3221, 0.7235, 0.6735], ["O", "4e", 0.3641, 0.1808, 0.0845], ["O", "4e", 0.4833, 0.5368, 0.1609]], "relaxed_in": "r²SCAN", "starting_structure": "a measured one from the Crystallography Open Database"}, "values": {"r²SCAN_gap_without_the_coupling_eV": 2.68, "r²SCAN_gap_with_the_coupling_eV": 2.68, "valence_top_at": "near k = (0.33, 0.17, 0.25)", "conduction_bottom_at": "Γ", "valence_spin_splitting_meV": 0, "valence_spin_splitting_coefficient_α_eV_Å": 0, "conduction_spin_splitting_meV": 0, "conduction_spin_splitting_coefficient_α_eV_Å": 0}, "ground_state": {"method": "r²SCAN", "program": "dft", "energy_above_hull_meV_per_atom": 0, "magnetic_order": "none"}, "notes_on_the_results": {"notes": ["Without the coupling, neither edge is a threefold level that lies clear of the other bands, so no split-off energy is given."]}, "run_times": {"this_property": ["r²SCAN+SOC single point with band energies (44 atoms, 20 k-points, with a search for the band edges over many further k-points): 34 s on 16 vCPUs (AMD EPYC)."]}}